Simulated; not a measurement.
{"formula": "Sr2NbVO6", "space_group": "I4/m", "property": "electronic permittivity and Born charges", "method": {"name": "HSE06 perturbation theory, with the ions held, on the structure from r²SCAN+U (U = 1 eV on V), in its magnetic order and averaged over that order's domains", "program": "dft", "known_error": "In our tests of HSE06 on 15 magnetic insulators, beside four in which it gave no value or didn't finish, the electronic permittivity was typically 6% from the measured one, and no crystal's mean error was much over 10%, except in two compounds of Eu, whose values were 20 and 51% too high."}, "notes": ["The indices and the reflectance, at normal incidence, hold well below the gap and above the vibrations, and the polarisability is by Clausius and Mossotti's relation. A single permittivity is a mean over directions, and the single index and the reflectance follow from the mean electronic permittivity. The principal indices are listed lowest first, and the birefringence is their spread.", "Tensors have x along a and y in the plane of a and b, and a Born tensor is that of the atom at its site's listed position, with a row for each direction of the field. An element's sites are numbered in the structure's order.", "The structure's stability wasn't tested in HSE06.", "The remaining notes are on the crystal's structure and ground state.", "In our tests on oxides, the gap in r²SCAN with a U missed measured ones by 0.5 eV on average, and was about as often too wide as too narrow.", "r²SCAN+U can choose the wrong magnetic order, or give one to a crystal that really has none.", "With a U, an order of the d orbitals can distort a crystal far more than it really does."], "caution": "Some of these results are doubtful; see the notes after them.", "structure": {"cell": {"a": 5.546, "c": 8.082}, "sites": [["Sr", "4d", 0, 0.5, 0.25], ["Nb", "2a", 0, 0, 0], ["V", "2b", 0, 0, 0.5], ["O", "4e", 0, 0, 0.2454], ["O", "8h", 0.2149, 0.2863, 0]], "relaxed_in": "r²SCAN+U (U = 1 eV on V)", "starting_structure": "a calculated one from the Alexandria database"}, "values": {"electronic_permittivity": 4.89, "refractive_index": 2.21, "principal_refractive_indices": [2.203, 2.216, 2.216], "birefringence": 0.013, "reflectance_below_the_gap": 0.142, "electronic_polarisability_Å3_per_formula_unit": 16.8, "electronic_permittivity_tensor": [[4.91, 0, 0], [0, 4.91, 0], [0, 0, 4.86]], "born_charges_e": [{"site": "Sr", "mean": 2.55, "tensor": [[2.51, 0.02, 0], [-0.02, 2.51, 0], [0, 0, 2.62]]}, {"site": "Nb", "mean": 7.36, "tensor": [[7.46, 0.37, 0], [-0.37, 7.46, 0], [0, 0, 7.16]]}, {"site": "V", "mean": 4.2, "tensor": [[4.71, -0.28, 0], [0.28, 4.71, 0], [0, 0, 3.18]]}, {"site": "O1", "mean": -2.64, "tensor": [[-1.75, 0, 0], [0, -1.75, 0], [0, 0, -4.41]]}, {"site": "O2", "mean": -2.84, "tensor": [[-3.26, -1.57, 0], [-1.51, -3.59, 0], [0, 0, -1.69]]}]}, "ground_state": {"method": "r²SCAN+U", "program": "dft", "energy_above_hull_meV_per_atom": 0, "magnetic_order": "antiferromagnetic"}, "notes_on_the_results": {"notes": ["Where the gap without exact exchange is narrow or closed, as it is here, HSE06's electronic permittivity can be far off.", "The remaining notes are on the crystal's structure and ground state.", "The crystal's relaxation began in space group C2/m with 10 atoms in the primitive cell, and ended within 0.03 Å of the higher symmetry of space group I4/m.", "Against the structure on which the magnetic orders were first compared, the lowest one's relaxation strains the crystal by up to 1.7% and shifts atoms by up to 0.21 Å."]}, "run_times": {"this_property": ["HSE06 single point (20 atoms, 36 k-points, spin-polarised): 40 min on 16 vCPUs (AMD EPYC).", "HSE06 DFPT permittivity and Born charges with their ground state (20 atoms, 36 k-points, further k-points of its own for the field's response, spin-polarised): 18 min on 32 vCPUs (Intel Xeon).", "Together these used 20 vCPU-hours."]}}